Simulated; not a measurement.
{"formula": "Na3SbSe3", "space_group": "P2_13", "property": "spin–orbit splittings at the band edges", "method": {"name": "r²SCAN with spin–orbit coupling", "program": "dft", "known_error": "In our tests on 11 semiconductors with no atom heavier than tellurium, r²SCAN's split-off energies were typically 5% under the measured ones (in Carrier and Wei, arXiv:cond-mat/0403409), while its gaps are usually too narrow, and its spin splittings have had only one test against measurement (Sakano et al., arXiv:1205.3005)."}, "notes": ["The bands, and so the gap, were made self-consistent with spin–orbit coupling, with no atom moved.", "Coordinates of k are in the reciprocal axes of the conventional cell.", "The remaining notes are on the crystal's structure and ground state.", "The gap in r²SCAN+rVV10 is typically 20 to 30% too narrow, by our tests."], "values": {"r²SCAN_gap_without_the_coupling_eV": 2.35, "r²SCAN_gap_with_the_coupling_eV": 2.25, "valence_top_at": "near k = (0.33, 0, 0.29)", "conduction_bottom_at": "near k = (0.37, 0.37, 0.37)", "valence_spin_splitting_meV": 45, "conduction_spin_splitting_meV": 36}, "structure": {"cell": {"a": 8.923}, "sites": [["Na", "4a", 0.0822, 0.0822, 0.0822], ["Na", "4a", 0.3137, 0.3137, 0.3137], ["Na", "4a", 0.8231, 0.8231, 0.8231], ["Sb", "4a", 0.5364, 0.5364, 0.5364], ["Se", "12b", 0.0015, 0.7396, 0.1138]], "relaxed_in": "r²SCAN+rVV10", "starting_structure": "a calculated one from the Materials Project"}, "ground_state": {"method": "r²SCAN+rVV10", "program": "dft", "energy_above_hull_meV_per_atom": 0, "magnetic_order": "none"}, "notes_on_the_results": {"notes": ["Without the coupling, neither edge is a threefold level that lies clear of the other bands, so no split-off energy is given.", "Spins at the valence edge: the band's two branches lie 45 meV apart. The edge lies 0.188 Å⁻¹ from M, where time reversal makes them meet, and 51 meV higher than the band there. That is more than the splitting, so the edge has been moved by something else, and no linear coefficient describes it.", "Spins at the conduction edge: the band's two branches lie 36 meV apart. The edge lies 0.152 Å⁻¹ from R, where time reversal makes them meet, and 17 meV lower than the band there. At R the level is fourfold, or nearly, so no one linear coefficient describes it."]}, "run_times": {"this_property": ["r²SCAN single point, 2 runs (28 atoms): 21 s (3×3×3 k-mesh) and 37 s (54 k-points) on 4 vCPUs (AMD EPYC).", "r²SCAN single point with band energies, 3 runs (28 atoms, 3×3×3 k-mesh): from 28 s (bands at 27 k-points) to 74 s (bands at 95 k-points) on 16 vCPUs (AMD EPYC), summing to 2.2 min.", "r²SCAN+SOC single point with band energies (28 atoms, 3×3×3 k-mesh, with a search for the band edges over many further k-points): 3.3 min on 16 vCPUs (AMD EPYC).", "Together these used 91 vCPU-minutes."]}}